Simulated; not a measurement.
{"formula": "MnPdVSe4", "space_group": "Cm", "property": "magnetic moments under pressure", "method": {"name": "r²SCAN, from cells of slightly less and more volume with the shape and atoms relaxed, at 0 K", "program": "dft", "known_error": "In our tests of r²SCAN on three strongly magnetic metals, the net moment's fall with pressure was within 12% of the measured one in two of them, but three times too small in YFe₂, and in 29 crystals whose d ln m/d ln V was 1 or more, another meta-GGA found no magnetic order in half, and typically differed by a factor of two in the rest."}, "notes": ["The remaining notes are on the crystal's structure and ground state.", "Without a U, r²SCAN can turn an insulating sulfide or selenide with moments into a metal, as r²SCAN did GaV₄S₈ in our tests, though most such metals had no gap in HSE06 either.", "r²SCAN can give a metal moments that are too large, or that the real one lacks, and can choose the wrong order."], "caution": "Some of these results are doubtful; see the notes after them.", "values": {"log_moment_slope_with_log_volume": 0.42, "hydrostatic_bulk_modulus_GPa": 58.6}, "structure": {"cell": {"a": 13.267, "b": 3.758, "c": 6.376, "beta": 116.51}, "sites": [["Mn", "2a", 0, 0, 0], ["Pd", "2a", 0.2583, 0, 0.2741], ["V", "2a", 0.7353, 0, 0.7084], ["Se", "2a", 0.1218, 0, 0.4573], ["Se", "2a", 0.3612, 0, 0.0168], ["Se", "2a", 0.6327, 0, 0.971], ["Se", "2a", 0.8763, 0, 0.5475]], "relaxed_in": "r²SCAN", "starting_structure": "a calculated one from the Open Quantum Materials Database"}, "ground_state": {"method": "r²SCAN", "program": "dft", "energy_above_hull_meV_per_atom": 75, "magnetic_order": "antiferromagnetic", "kind_of_order_is_decided_in_this_method": false}, "notes_on_the_results": {"notes": ["With 2% less and more volume (steps of 0.02 in ln V), and the shape and atoms relaxed, in the same magnetic order, the pressure changes by +1.22 and −1.12 GPa, which is a bulk modulus of 58.6 GPa. Each 1% of volume changes a by 0.47%, b by 0.27% and c by 0.29%, and the angles too.", "The integral of the spin density's size, which is 1.05 μB per atom, changes by −0.89% when squeezed and by +0.80% when stretched, so d ln m/d ln V is 0.42.", "Its elastic constants didn't settle whether the structure is mechanically stable, and these results are for it with its symmetry kept.", "The remaining notes are on the crystal's structure and ground state.", "The magnetic order is undecided, since the lowest states are too close to rank with confidence."]}, "run_times": {"this_property": ["r²SCAN relaxation in a fixed cell, 7 runs (14 atoms, 400 k-points, spin-polarised): from 87 s (3 steps) to 2.5 min (4 steps) on 16 vCPUs (Intel Xeon), summing to 14 min."]}}